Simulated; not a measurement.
{"formula": "NaSrCeF6", "space_group": "P3", "property": "refractive index and optical absorption", "method": {"name": "r²SCAN+U by independent particles, moved to HSE06's gap, without excitons, local fields, phonons or spin–orbit coupling", "program": "dft", "known_error": "We have no test on magnets, and in our tests on 54 other crystals with direct gaps over 1.2 eV, it missed the refractive index measured below the gap by 3% on average."}, "notes": ["Spin–orbit coupling, which is left out, splits a partly filled f shell, and may change the gap and this spectrum markedly.", "The onsets share the error of HSE06's gap. We have no test on such magnets, and in our tests on 44 magnetic insulators of 3d metals HSE06 missed the measured gap by 0.7 eV on average.", "The remaining notes are on the crystal's structure and ground state.", "In our tests on UO₂, CeO₂ and CeF₃, the gap in r²SCAN+U was about 1 to 3 eV too narrow (against the measured gaps in Chen and Kaltsoyannis, J. Phys. Chem. C 126, 11426, 2022; Lukens et al., Chemical Science, 2023; and Itoh et al., Journal of Luminescence, 2009).", "r²SCAN+U can choose the wrong magnetic order, or give one to a crystal that really has none."], "caution": "Some of these results are doubtful; see the notes after them.", "values": {"refractive_index_at_long_wavelengths": 1.49, "electronic_permittivity": 2.21, "refractive_index_at_589_nm": 1.49, "refractive_index_at_589_nm_by_polarisation": {"across c": 1.49, "along c": 1.5}, "birefringence_at_long_wavelengths": 0.009, "birefringence_at_589_nm": 0.01, "abbe_number": 110, "onset_of_direct_absorption_at_1_per_μm_eV": 5.56, "onset_above_band_gap_eV": 0.72, "onset_of_direct_absorption_at_10_per_μm_eV": 10.16, "direct_absorption_at_589_nm_per_μm": 0, "efficiency_of_an_ideal_solar_cell_0.5_μm_thick_by_direct_absorption_percent": 0.0}, "structure": {"cell": {"a": 6.173, "c": 3.802}, "sites": [["Na", "1a", 0, 0, 0], ["Sr", "1b", "1/3", "2/3", 0.2383], ["Ce", "1c", "2/3", "1/3", 0.7196], ["F", "3d", 0.0742, 0.6968, 0.7359], ["F", "3d", 0.3926, 0.0961, 0.2225]], "relaxed_in": "r²SCAN+U (U = 1 eV on Ce)", "starting_structure": "a calculated one, made by putting other elements into a structure from the Materials Project or the Crystallography Open Database and relaxing it with the learned potential PET-OMat"}, "ground_state": {"method": "r²SCAN+U", "program": "dft", "energy_above_hull_meV_per_atom": 0, "magnetic_order": "antiferromagnetic", "kind_of_order_is_decided_in_this_method": false}, "notes_on_the_results": {"notes": ["Every transition is moved up by 2.80 eV, which makes the least direct gap 4.85 eV, as in HSE06. That is also its band gap, to within 0.02 eV.", "The transition across r²SCAN+U's least direct gap is forbidden or nearly so: its Kane energy 2|p|²/m is under 0.01 eV. No transition at that point up to 3.0 eV higher has a mean Kane energy of 1 eV.", "Direct absorption that is under 1 per μm, but can still matter in a thick piece, begins at the least direct gap of 4.85 eV.", "Some polarisation reaches 1 per μm at 5.55 eV, but from 5.81 to 6.72 eV none does, and only at 7.75 eV do they all. By axis, it is first reached at 7.75 eV across c and 5.55 eV along c. In between, the strongest absorption falls back to 0.00 per μm, at 5.99 eV.", "Up to 12 eV, the mean ε₂, smoothed by 0.1 eV, has peaks of 0.18 at 8.1 eV, 0.27 at 9.4 eV and 0.58 at 10.3 eV.", "The shift exceeds the gap that it corrects, so the strength of the absorption near the edge is uncertain. Where that absorption is strong, the index is uncertain too, even at long wavelengths. In a magnet one shift for all transitions is crude, and those within an ion's own shell, which colour many such crystals, are missing. r²SCAN+U misplaces the f levels of Ce, so the transitions from or to them are unreliable.", "A weaker band lies below the main absorption, and the onset at 1 per μm may be either's.", "The remaining notes are on the crystal's structure and ground state.", "The magnetic order is undecided, since the lowest states are too close to rank with confidence.", "The gap depends on the order: in r²SCAN+U and on the same k-points, another state, with a net moment of 1.0 μB per formula unit, has a gap that is 0.10 eV narrower."]}, "run_times": {"this_property": ["HSE06 single point with band energies, with its SCF unconverged (18 atoms, 36 k-points, bands at 4 k-points, spin-polarised): 63 s on 16 vCPUs (Intel Xeon).", "HSE06 single point with band energies (18 atoms, 36 k-points, bands at 4 k-points, spin-polarised): 3.5 min on 16 vCPUs (Intel Xeon).", "r²SCAN+U single point with independent-particle optics, 2 runs (18 atoms, 144 k-points, spin-polarised): 66 s (1 k-point for the optics, 60 empty bands) and 13 min (89 empty bands, k·p interpolation between the k-points) on 16 vCPUs (Intel Xeon).", "Together these used 5.0 vCPU-hours."]}}